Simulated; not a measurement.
{"formula": "Zr9Re4B", "space_group": "P6_3/mmc", "property": "orbital make-up of the electronic states", "method": {"name": "r²SCAN, with Löwdin's projections of the states", "program": "our DFT code", "known_error": "In our tests on 61 crystals, our DFT code and VASP agreed within 0.05 eV on a centre and 1 point on a share nine times in ten, but another choice of orbitals often changes a share by 10 to 60% of itself, and typically moves a centre by 0.1 eV, or by 0.3 for an early metal's d and 0.7 for a metal's p."}, "notes": ["Our DFT code projects the states on free atoms' orbitals, made orthogonal by Löwdin's method, and our own script averages over energy, so counts and shares are approximate.", "A shell's centre is the mean energy of the middle 80% of its filled states, over all its element's atoms, and its marks are the means around their 10% and 90% points. Its count includes its share of the bonds, so a formally empty shell has one too.", "Energies are from the Fermi level, and states are counted down to −12 eV, or −17 for Zr 4d and B 2p. A shell may have gaps between its marks, so its centre is a mean and needn't be a level. Weight in a distant band can pull a mark far out, and the centre too.", "Densities of states are of both spins, and are converged to about 5%, except beside narrow peaks and in dips. Those at the Fermi level are averaged over about 0.1 eV, so beside a steep edge they take in its tail.", "The rest of the states lies in shells that aren't named, such as most elements' outer s, or in no orbital, as between the atoms. Most metals' empty p shells aren't projected on, so their neighbours' counts and shares take in part of that weight.", "These states are calculated without spin–orbit coupling, which would split Re 5d."], "structure": {"cell": {"a": 8.505, "c": 8.645}, "sites": [["Zr", "6h", 0.5402, 0.0804, 0.25], ["Zr", "12k", 0.2005, 0.401, 0.0557], ["Re", "2a", 0, 0, 0], ["Re", "6h", 0.8924, 0.7848, 0.25], ["B", "2c", "1/3", "2/3", 0.25]], "relaxed_in": "r²SCAN", "starting_structure": "a calculated one from the Materials Project"}, "values": {"filled_shells": {"Zr 4d": {"electrons_per_atom": 3.0, "centre_eV": -1.85, "lower_mark_eV": -4.0, "upper_mark_eV": -0.5}, "Re 5d": {"electrons_per_atom": 5.9, "centre_eV": -2.7, "lower_mark_eV": -4.7, "upper_mark_eV": -0.9}, "B 2p": {"electrons_per_atom": 2.7, "centre_eV": -2.18, "lower_mark_eV": -3.9, "upper_mark_eV": -0.8}}, "states_at_the_fermi_level_per_eV_per_atom": 0.67, "mean_states_per_eV_per_atom_in_ranges_from_the_fermi_level": {"−1.5 to 0 eV": 0.88, "−0.3 to 0 eV": 0.59, "0 to 0.3 eV": 0.84, "0 to 1.5 eV": 1.05}, "shares_at_the_fermi_level_percent": {"Zr 4d": 65, "Re 5d": 20, "B 2p": 1, "the rest": 14}, "states_at_the_fermi_level_per_eV_per_atom_of_its_element": {"Zr 4d": 0.68, "Re 5d": 0.46, "B 2p": 0.11}}, "ground_state": {"method": "r²SCAN", "program": "our DFT code", "energy_above_hull_meV_per_atom": 12, "magnetic_order": "none"}, "notes_on_the_results": {"notes": ["Within 1.5 eV of the Fermi level the density of states, per eV and atom and averaged over about 0.1 eV, is highest (1.64) at +1.10 eV. It stays above half of that from +0.08 to +1.38 eV. Within 1.5 eV of the Fermi level it is lowest (0.56) at −0.15 eV."]}, "run_times": {"this_property": ["Our DFT code, r²SCAN single point with density of states (28 atoms, 100 k-points, 648-point k-mesh for the density of states): 50 s on 16 vCPUs (AMD EPYC)."]}}